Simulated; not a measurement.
{"formula": "LiYbAlF6", "space_group": "P-31c", "property": "band gap under pressure", "method": {"name": "r²SCAN, from cells of slightly less and more volume with the shape and atoms relaxed, at 0 K", "program": "dft", "known_error": "In our tests of r²SCAN on nine mostly stiff crystals without moments, the gap's dE/d ln V was on average 1.0 eV from the measured one and its dE/dP 7 meV per GPa, though a soft crystal's error per GPa can be many times that."}, "notes": ["The remaining notes are on the crystal's structure and ground state.", "r²SCAN binds trivalent Yb too weakly, by about 0.6 eV for each Yb atom beyond its usual error, and divalent YbCl₂ by 0.4, in our tests against measurement.", "r²SCAN puts ytterbium's filled 4f states too high, so the real gap may be much wider than r²SCAN's.", "With spin–orbit coupling a gap in r²SCAN is usually too narrow, so it needn't be nearer the real one than the gap without."], "caution": "Some of these results are doubtful; see the notes after them.", "values": {"gap_slope_with_pressure_meV_per_GPa": 14.8, "gap_slope_with_log_volume_eV": -1.1, "least_direct_gap_slope_with_log_volume_eV": -1.14, "hydrostatic_bulk_modulus_GPa": 74.2}, "structure": {"cell": {"a": 5.019, "c": 9.845}, "sites": [["Li", "2c", "1/3", "2/3", 0.25], ["Yb", "2b", 0, 0, 0], ["Al", "2d", "2/3", "1/3", 0.25], ["F", "12i", 0.0287, 0.3797, 0.6453]], "relaxed_in": "r²SCAN", "starting_structure": "a calculated one from the Materials Project"}, "ground_state": {"method": "r²SCAN", "program": "dft", "energy_above_hull_meV_per_atom": 0, "band_gap_eV": 0.25, "band_gap_with_spin_orbit_eV": 0.0, "magnetic_order": "none"}, "notes_on_the_results": {"notes": ["With 1% less and more volume (steps of 0.01 in ln V), and the shape and atoms relaxed, the pressure changes by +0.76 and −0.73 GPa, which is a bulk modulus of 74.2 GPa. Each 1% of volume changes a by 0.34% and c by 0.33%.", "The r²SCAN gap changes by +12 meV when squeezed and by −10 meV when stretched, so dE/d ln V is −1.10 eV and dE/dP is 14.8 meV per GPa.", "The least direct gap changes by +12 meV when squeezed and by −11 meV when stretched, so its dE/d ln V is −1.14 eV and its dE/dP is 15.3 meV per GPa.", "Spin–orbit coupling closes the gap in r²SCAN, so these values, which leave it out, may be far off."]}, "run_times": {"this_property": ["r²SCAN relaxation in a fixed cell, 7 runs (18 atoms, 256 k-points): from 11 s (1 step) to 33 s (4 steps) on 16 vCPUs (AMD EPYC), summing to 2.1 min.", "r²SCAN single point with band energies, 3 runs (18 atoms, 144 k-points, bands at 72 k-points): 9 s each on 16 vCPUs (AMD EPYC), summing to 27 s.", "Together these used 40 vCPU-minutes."]}}